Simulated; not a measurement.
{"formula": "CuAuSe4", "space_group": "P2_1/m", "property": "point defect", "of": {"defect": "Cu vacancy"}, "method": {"name": "HSE06 supercell at one k-point, with the atoms held where r²SCAN left them after a search in PBEsol, and corrected for its size", "program": "VASP 6.6.1, with our DFT code for the band gap and the permittivities, and pydefect 0.10.1 for the correction"}, "notes": ["Charges from +3 to −1 were calculated, in a supercell of 48 atoms whose images lie 11.0 Å apart. There, at one mean-value k-point, away from Γ, VASP relaxed eleven defect structures with PBEsol, and then, with r²SCAN, the best at each charge that the defect held. A relaxation stops, often at its first step in the second functional, once it is predicted to gain under 4 meV more in the first or 8 meV in the second, and that gain is counted. One that runs out of steps may have up to 50 meV left. The size correction (after Kumagai and Oba) uses a static permittivity of 12 to 22 by axis.", "A shallow level's depth isn't the hybrid's own, since the model takes its mass and permittivity from the study in r²SCAN.", "The remaining notes are on the crystal's structure and ground state.", "r²SCAN puts Cu's and Ag's filled d levels too high, so such a compound's gap is typically 0.6 to 1.1 eV too narrow, and can close."], "caution": "Some of these results are doubtful; see the notes after them.", "values": {"host_band_gap_eV": 0.48, "stable_charges": [0, -1], "transition_levels": [{"charges": "0/-1", "above_valence_band_eV": 0.03, "below_conduction_band_eV": 0.46, "kind": "shallow acceptor"}]}, "structure": {"cell": {"a": 4.488, "b": 7.453, "c": 8.124, "beta": 93.62}, "sites": [["Cu", "2e", 0.4605, 0.25, 0.3385], ["Au", "2a", 0, 0, 0], ["Se", "2e", 0.5676, 0.25, 0.632], ["Se", "2e", 0.6541, 0.25, 0.0675], ["Se", "4f", 0.1038, 0.4995, 0.3054]], "relaxed_in": "r²SCAN", "starting_structure": "a measured one from the Crystallography Open Database"}, "ground_state": {"method": "r²SCAN", "program": "our DFT code", "energy_above_hull_meV_per_atom": 0, "magnetic_order": "none"}, "notes_on_the_results": {"notes": ["VASP then ran HSE06 on two of the defect's structures and on the perfect cell, with the atoms held. Those are the states that were stable in r²SCAN or might become so, and the hybrid hasn't tested any other charge. The valence-band top is the perfect cell's highest level, moved by r²SCAN's step from its k-point to the true top, and the gap of 0.5 eV is HSE06's by our DFT code. These values leave out spin–orbit coupling, which widens the ground state's gap by 0.02 eV.", "As the Fermi level rises through the gap, the defect's charge goes from 0 to −1. (0/−1) is shallow: no deeper state of its hole was found, and a hydrogen-like model with a calculated band mass of 0.56 free-electron masses binds it by roughly 0.026 eV. No positive state was found to be stable in the gap.", "Counting from the valence-band top, the study from r²SCAN's energies, in the same gap, has (0/−1) shallow, about 0.026 eV from the valence-band top by a hydrogen-like model.", "At a charge of −1, its 4 nearest Se (at first 2.40 to 2.46 Å away) move about 0.05 Å outwards.", "In HSE06 some of the charge is in a band at a charge of 0, so that state is left out.", "These further numbers aren't settled. A state at a charge of 0 isn't counted, since some of the charge is in a band. If it is counted, then by HSE06's own states, at 0 and −1, (0/−1) lies 0.00 eV inside the valence band. The energy of so spread a hole depends on the cell. At its one k-point, the perfect crystal's highest filled level lies 0.22 eV below the valence-band top, and the hole gains up to 0.12 eV by exchange with itself."], "on_the_method": {"known_error": "This sort of defect wasn't checked systematically, but donors' levels deeper than 0.1 eV were 0.3 eV from measured ones on average, and anion vacancies' 0.5 eV."}}, "run_times": {"this_property": ["Our DFT code, r²SCAN single point (12 atoms, 45 k-points): 13 s on 4 vCPUs (Intel Xeon).", "Our DFT code, HSE06 single point with band energies (12 atoms, 54 k-points, bands at 8 k-points): 5.4 min on 16 vCPUs (Intel Xeon).", "Our DFT code, HSE06 single point (12 atoms, 54 k-points): 2.1 min on 16 vCPUs (Intel Xeon).", "Our DFT code, r²SCAN single point with band energies (12 atoms, 72 k-points, bands at 4 k-points): 19 s on 4 vCPUs (Intel Xeon).", "Our DFT code, r²SCAN DFPT Γ-point phonons, permittivity and Born charges with their ground state (12 atoms, 160 k-points, further k-points of its own for the field's response): 6.1 min on 16 vCPUs (AMD EPYC).", "pydefect, finite-size charge corrections, 11 runs: 2 to 4 s each on 4 vCPUs (AMD EPYC), summing to 29 s.", "Its runs, timed or not, include those on the perfect crystal, and the semilocal search for the defect's structures."]}}